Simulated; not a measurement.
{"formula": "BaC2S2O6F6", "space_group": "C2/c", "property": "band gap under pressure", "method": {"name": "r²SCAN+rVV10, from cells of slightly less and more volume with the shape and atoms relaxed, at 0 K", "program": "dft", "known_error": "In our tests of r²SCAN on nine mostly stiff crystals without moments, the gap's dE/d ln V was on average 1.0 eV from the measured one and its dE/dP 7 meV per GPa, though a soft crystal's error per GPa can be many times that."}, "notes": ["Its molecules, chains or layers are only weakly bound to one another, so the modulus, and any slope per GPa, is rough.", "The remaining notes are on the crystal's structure and ground state.", "The gap in r²SCAN+rVV10 is typically 20 to 30% too narrow, by our tests."], "caution": "The crystal's structure or ground state is in some doubt; see the notes after the results.", "values": {"gap_slope_with_pressure_meV_per_GPa": 111, "gap_slope_with_log_volume_eV": -1.67, "least_direct_gap_slope_with_log_volume_eV": -1.67, "hydrostatic_bulk_modulus_GPa": 15.1}, "structure": {"cell": {"a": 21.574, "b": 4.755, "c": 9.532, "beta": 108.65}, "sites": [["Ba", "4e", 0, 0.0568, 0.25], ["C", "8f", 0.1706, 0.3321, 0.5618], ["S", "8f", 0.0896, 0.4883, 0.5377], ["O", "8f", 0.05, 0.2455, 0.5509], ["O", "8f", 0.0695, 0.4091, 0.885], ["O", "8f", 0.0992, 0.3003, 0.1509], ["F", "8f", 0.1622, 0.1147, 0.4681], ["F", "8f", 0.1976, 0.2405, 0.6994], ["F", "8f", 0.2098, 0.4807, 0.0301]], "relaxed_in": "r²SCAN+rVV10", "starting_structure": "a measured one from the Crystallography Open Database"}, "ground_state": {"method": "r²SCAN+rVV10", "program": "dft", "energy_above_hull_meV_per_atom": 118, "band_gap_eV": 7.28, "magnetic_order": "none"}, "notes_on_the_results": {"notes": ["With 2% less and more volume (steps of 0.02 in ln V), and the shape and atoms relaxed, the pressure changes by +0.34 and −0.27 GPa, which is a bulk modulus of 15.1 GPa. Each 1% of volume changes a by 0.36%, b by 0.24% and c by 0.23%, and the angles too.", "The r²SCAN+rVV10 gap changes by +31 meV when squeezed and by −36 meV when stretched, so dE/d ln V is −1.67 eV and dE/dP is 110.9 meV per GPa.", "The gap stays direct, so the least direct gap has nearly the same slope.", "The remaining notes are on the crystal's structure and ground state.", "The crystal's relaxation moved far from the starting structure.", "Its volume ends 9% smaller than in the measured structure from which it began. The calculation leaves out thermal and zero-point expansion."]}, "run_times": {"this_property": ["r²SCAN+rVV10 relaxation in a fixed cell, 9 runs (34 atoms, 96 k-points): from 22 s (1 step) to 88 s (8 steps) on 16 vCPUs (AMD EPYC), summing to 8.9 min.", "r²SCAN+rVV10 single point with band energies, 3 runs (34 atoms, 24 k-points): from 9 s (bands at 27 k-points) to 19 s (bands at 33 k-points) on 16 vCPUs (AMD EPYC), summing to 43 s.", "Together these used 2.6 vCPU-hours."]}}